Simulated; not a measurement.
{"film": "amorphous Ga–Zn oxide (Ga:Zn = 5:1)", "defect": "one added H", "method": "Plane-wave PAW DFT in VASP 6.6.1, with the potentials In_d, Ga_d_GW, Zn, O and H, at 450 eV, in a periodic amorphous cell of about 72 metal atoms, made self-consistent at the one k-point (¼, ¼, ¼). Each run begins with a rough one in PBEsol, which in a charged cell gives a BRMIX warning, as it starts from neutral atoms. Every run is a single point at a structure that r²SCAN relaxed in our DFT code, in a cell that a learned potential had quenched. A defect's structure is a minimum from a search about one site. It needn't be the lowest there, nor its charge the stable one. The cell has one defect for about 100 O, and a uniform background cancels any charge. Its O are matched to the perfect film's by the least movement, which also names any vacant site, and a distance from the defect is from the nearest of that site and its H. r²SCAN and LAK are meta-GGAs, and HSE06 is a screened hybrid. A shift is a core electron's binding energy, as XPS sees it, less its element's mean in the perfect cell. An initial-state shift has no hole, and is that of the depth of r²SCAN's 1s level, for the metals too. A shift with the hole comes from the cost in total energy of taking an electron from one atom's O 1s, In 3d, Ga 2p or Zn 2p shell and out of the cell, while the valence electrons relax, without spin, and the atoms and the other core electrons are held. That cost less the 1s level's depth is set against its mean over eight O, or two atoms of that metal, drawn at random from the perfect cell, and the difference is added to the initial-state shift. A defect's cell is aligned with the perfect one on the levels of the half of the atoms that lie furthest from the defect. The atoms described are any hydroxyl's O, the nearest metal to any H on metal and, where electrons are trapped, the nearby metal or pair of metals whose spheres gain most s electrons in r²SCAN. Beside an H, those must also match the metals that hold the electrons in our DFT code. If that leaves no O or no metal, the most changed one is added, which is that within 4 Å whose 1s level the defect moves most, up or down. In, Ga and Zn count as bonded to O within 2.65, 2.35 and 2.5 Å, and to H within 2.45, 2.2 and 2.25, and H to O within 1.3.", "film's_making": "The film is modelled by 8 cubic, periodic and stoichiometric cells of 174 atoms, with no surface and no hydrogen of their own. A learned potential cooled each from a melt, at 10 K/ps from 1,900 to 700 K, at no pressure. r²SCAN relaxed the cells to zero pressure, though a cube keeps a shear stress of about 1 GPa, and aged them: it put a vacancy (neutral, and +2) or a proton at each O, or a hydride beside each metal atom, relaxed, undid that and relaxed again, and kept any form that was over 0.04 eV lower with no O–O or metal–metal bond. A wider search can still find lower ones. A sputtered or ALD film isn't made so, and its structure may differ.", "known_errors": "An initial-state shift can have the wrong sign beside a defect: in our first 450 or so defects, r²SCAN's hole added 0.4 to 1.0 eV at a hydroxyl, and took 0.3 to 1.0 eV from a metal with trapped electrons, 0.2 ± 0.1 from a hydride's metal and 0.1 ± 0.2 from an O beside a vacancy. Beside a charged defect that was alone, with no free carriers, the shifts would be roughly 0.2 eV higher for each positive charge and lower for each negative one, which can be 100% of them, and that isn't added. The few drawn atoms leave the zero of the shifts with a hole unsure by about 0.04 eV, or 8% of a shift of 0.5 eV. In five defects' cells, a cutoff of 600 eV or four k-points moved r²SCAN's shifts by at most 0.01 eV, or 2% of their mean size. Between gases, such shifts were within about 5% of those of PySCF with all electrons, though each metal had only two or three gases. No larger cell was tried, and no second code has repeated a film.", "lab_check": "Against hydroxyls' measured O 1s shifts in eight crystalline hydroxides and oxyhydroxides, r²SCAN's were 14% (0.16 eV) off on average, mostly too small, which passes our bar of 25%. LAK's and HSE06's were 12% off. In amorphous InGaZnO₄, ZnGa₂O₄ and ZnAl₂O₄, seven separations of O 1s from a metal's line, less the same in that metal's own oxide, were 92% (0.23 eV) off in r²SCAN, which misses that bar, though the sources themselves scatter by 0.1 to 0.3 eV. The shifts of metal–metal bonds in GaSe and InSe had the right sign and were 33% too small, but are too few for a test. No shift at a vacancy or a hydride was checked.", "series": "XPS shifts: added H atoms in amorphous Ga–Zn oxide (Ga:Zn = 5:1)", "cell": {"name": "cell 5, site 85", "atoms_with_no_defect": "Ga60 Zn12 O102", "side_Å": 12.83, "film's_density_g/cm³": 5.2}, "charge": "−1", "hydrogen_is": "H on metal", "atoms_within_4_Å_of_the_defect_or_described_below,_by_their_numbers_in_this_cell,_xyz_in_Å": "H 174: 0.00 0.00 0.00; Ga 5: -0.31 1.20 -1.01; Zn 60: -1.12 -1.26 1.16; O 165: -1.11 0.51 2.14; O 128: 0.15 0.19 -2.58; O 89: -2.10 1.69 -0.37; O 138: 2.14 -1.47 -0.86; O 149: 0.74 2.71 -0.10; O 135: -1.06 -2.65 -0.71; O 118: 0.35 -2.34 1.87; Ga 23: 1.28 -1.26 -2.47; Zn 71: 3.05 0.12 -0.30; Zn 62: 1.62 -2.75 0.49; O 85: -3.11 -1.03 -0.12; O 97: 2.84 1.07 1.40; Zn 67: -2.07 2.11 1.62; O 155: -0.61 2.53 -2.46; O 161: 2.82 1.55 -1.61; Ga 11: 2.03 2.70 1.35; Ga 29: -2.63 -2.23 -1.50; Ga 1: -3.71 0.60 -0.89; Ga 46: -0.46 0.48 3.81", "about_this_form": ["This form came from a search for H on metal, which usually isn't the lowest at this charge: in r²SCAN a hydroxyl beside a metal–metal bond is often lower.", "The film doesn't go back once this defect is undone, so its changes include a lasting rearrangement."], "atoms": [{"line": "O 1s of atom 155", "is": "the most changed O within 4 Å", "neighbours_(and_how_many_O_each_metal_has)": "Ga at 1.87 Å (5 O), Ga at 1.89 Å (6 O), Ga at 1.99 Å (4 O)", "from_the_defect_Å": 3.58, "in_the_perfect_film": "Ga at 1.83 Å (4 O), Ga at 1.89 Å (4 O), Ga at 2.02 Å (6 O)", "moved_from_there_Å": 0.41, "initial-state_shift_in_r²SCAN_eV": -0.65, "of_which_the_change_from_the_perfect_film_eV": -0.89, "shift_with_the_hole_eV": {"r²SCAN": -0.7, "LAK": -0.71, "HSE06": -0.73}}, {"line": "Ga 2p of atom 5", "is": "the nearest metal to an H on metal", "neighbours": "O at 1.92, 1.96, 1.99 and 2.06 Å; H at 1.60 Å; nearest metal Ga at 2.87 Å", "from_the_defect_Å": 1.6, "in_the_perfect_film": "O at 1.78, 1.88, 1.89 and 1.89 Å; nearest metal Ga at 2.81 Å", "moved_from_there_Å": 0.2, "initial-state_shift_in_r²SCAN_eV": -0.11, "of_which_the_change_from_the_perfect_film_eV": -0.27, "shift_with_the_hole_eV": {"r²SCAN": -0.31, "LAK": -0.32, "HSE06": -0.33}}], "other_atoms_within_4_Å": {"columns": "the atom (and its neighbours), its distance from the defect in Å, its initial-state shift in r²SCAN, and the change in that from the perfect film, in eV", "rows": ["Zn 60 (5 O and 1 H, was 6 O) 2.05 0.13 0.14", "O 165 (GaZn2) 2.47 -0.61 -0.21", "O 128 (Ga3, was Ga2Zn) 2.59 -0.53 -0.43", "O 89 (Ga3Zn) 2.73 -0.13 -0.19", "O 138 (GaZn2) 2.73 -0.35 0.04", "O 149 (Ga4, was Ga3) 2.82 0.67 -0.10", "O 135 (Ga2Zn) 2.95 -0.43 -0.05", "O 118 (GaZn2) 3.01 -0.55 0.01", "Ga 23 (4 O) 3.05 -0.42 -0.31", "Zn 71 (4 O) 3.07 -0.03 -0.03", "Zn 62 (4 O) 3.23 -0.33 0.01", "O 85 (Ga3Zn) 3.28 0.54 0.02", "O 97 (Ga2Zn) 3.34 -0.15 0.09", "Zn 67 (4 O) 3.37 -0.04 -0.12", "O 161 (Ga2Zn) 3.60 -0.21 -0.10", "Ga 11 (4 O) 3.64 0.31 0.05", "Ga 29 (4 O) 3.76 -0.04 -0.04", "Ga 1 (5 O) 3.86 0.03 -0.06", "Ga 46 (4 O) 3.86 -0.38 -0.14"]}, "initial-state_shifts_in_r²SCAN_of_the_cell's_102_O": {"mean_change_from_the_perfect_film_of_the_11_within_4_Å_eV": -0.17, "greatest_eV": {"here": 0.7, "at_the_same_sites_in_the_perfect_film": 0.77}, "number_over_+0.8_eV": {"here": 0, "at_the_same_sites_in_the_perfect_film": 0}}, "rough_addition_to_the_shifts_beside_the_defect_if_it_were_alone,_with_no_background_or_free_carriers,_as_a_point_charge_in_the_film's_calculated_static_permittivity_eV": -0.24, "mean_seconds_for_one_hole_on_16_vCPUs,_with_the_last_two_starting_from_r²SCAN's_orbitals": {"the start in PBEsol": 296, "r²SCAN": 350, "LAK": 361, "HSE06": 3778}, "run_times": ["r²SCAN ground state, with core levels and field gradients, in VASP, 2 runs (174 to 175 atoms): 496 to 606 s each on 16 vCPUs (Intel Xeon).", "single points with a core hole in r²SCAN, then LAK, then HSE06, in VASP, 2 runs (175 atoms): 3,784 to 5,793 s each on 16 vCPUs (AMD EPYC).", "LAK ground state, with core levels and field gradients, in VASP (175 atoms): 852 s on 16 vCPUs (AMD EPYC).", "HSE06 ground state, with core levels and field gradients, in VASP (175 atoms): 6,178 s on 16 vCPUs (Intel Xeon)."]}